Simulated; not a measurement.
{"formula": "V7Ru5", "space_group": "Cmmm", "property": "relaxed structure and formation energy", "method": {"name": "r²SCAN", "program": "dft", "known_error": "On magnetic metals in our tests, it missed measured formation enthalpies by 0.08 eV per atom and volumes by 2% on average. Its competing phases and elements may have used any of our builds. Put on one zero, their energies agreed within 0.13 meV per atom in nine of ten, but about one magnetic run in fifty ended in another state."}, "notes": ["A learned potential took the relaxation's first steps, and DFT finished it. No distortion of lower symmetry was looked for, except any that an order of spins or orbitals brings, so the crystal may be unstable against one.", "The hull is built from a list of measured and predicted phases of these elements, in the same method. Most of those were relaxed by a learned potential and then loosely by DFT, which in a few left the potential's cell as it was.", "In our tests the cohesive energies of 22 transition metals missed by 0.4 eV per atom on average, and a compound carries its elements' errors in proportion.", "The states at the Fermi level are averaged over about 0.1 eV.", "A label such as V1 counts that element's sites, in the structure's order.", "The formation energy is relative to bcc V and hcp Ru.", "Our list of phases has no other structure of this formula, so none was compared."], "caution": "Some of these results are doubtful; see the notes after them.", "values": {"formation_energy_eV_per_atom": -0.35, "energy_above_hull_meV_per_atom": 5, "cohesive_energy_eV_per_atom": 5.7, "band_gap_eV": 0.0, "states_at_fermi_level_per_eV_per_atom": 0.88, "unenhanced_sommerfeld_coefficient_mJ_per_K2_per_mol_of_atoms": 2.08, "density_g_per_cm3": 8.97, "volume_Å3_per_atom": 13.29, "magnetic_order": "ferrimagnetic", "kind_of_order_is_decided_in_this_method": true, "net_moment_μB_per_formula_unit": 1.99, "dimensions_of_bonding": 3, "is_polar": false, "nearest_neighbours_Å": {"V–V": 2.54, "V–Ru": 2.56}, "neighbours": {"V1": "8 V (4 at 2.54 and 4 at 2.57 Å) and 6 Ru (2 at 2.98 and 4 at 3.00 Å)", "V2": "8 V (2 at 2.57 and 6 at 2.93 to 3.04 Å) and 6 Ru (2 at 2.58, 2 at 2.60 and 2 at 2.61 Å)", "V3": "7 V (1 at 2.54 and 6 at 2.94 to 3.05 Å) and 7 Ru at 2.56 to 2.62 Å", "Ru1": "10 V (4 at 2.56, 4 at 2.60 and 2 at 2.98 Å) and 4 Ru at 3.00 Å", "Ru2": "10 V (8 at 2.57 to 2.60 and 2 at 3.00 Å) and 4 Ru (2 at 2.96 and 2 at 2.98 Å)", "Ru3": "8 V (4 at 2.60, 2 at 2.61 and 2 at 2.62 Å) and 6 Ru (2 at 2.96, 2 at 2.98 and 2 at 3.00 Å)"}, "lowest_mixture_of_other_formulas": [{"formula": "V5Ru3", "space_group": "Cmmm", "share_of_atoms": 0.833, "formation_energy_eV_per_atom": -0.367, "structure_is_from": "Alexandria"}, {"formula": "V3Ru5", "space_group": "Pbam", "share_of_atoms": 0.167, "formation_energy_eV_per_atom": -0.29, "structure_is_by_analogy": true}], "energy_above_that_mixture_meV_per_atom": 5}, "structure": {"cell": {"a": 4.217, "b": 12.672, "c": 5.969}, "sites": [["V", "2a", 0, 0, 0], ["V", "4l", 0, 0.5, 0.2454], ["V", "8n", 0, 0.1631, 0.2463], ["Ru", "2d", 0, 0, 0.5], ["Ru", "4i", 0, 0.3321, 0], ["Ru", "4j", 0, 0.3321, 0.5]], "relaxed_in": "r²SCAN", "before_relaxation": {"source": "a guess, made by putting other elements into another crystal's structure, and relaxing or resizing it with learned potentials", "space_group": "Cmmm", "cell": {"a": 4.225, "b": 12.673, "c": 5.972}, "sites": [["V", "2a", 0, 0, 0], ["V", "4l", 0, 0.5, 0.2449], ["V", "8n", 0, 0.1628, 0.2459], ["Ru", "2d", 0, 0, 0.5], ["Ru", "4i", 0, 0.3317, 0], ["Ru", "4j", 0, 0.3321, 0.5]]}}, "notes_on_the_results": {"notes": ["The relaxed crystal is itself among the listed phases, one built by analogy with a form of Ta₆VRu₅.", "DFT often gives a metal weak moments that the real one lacks, so this one's may not be real."]}, "run_times": {"relaxation_and_ground_state": ["The learned potential PET-OMat, first guess at the structure, which DFT may not use (12 atoms): 10 s on 4 vCPUs (AMD EPYC).", "r²SCAN single point (12 atoms, 72 k-points, spin-polarised): 39 s on 4 vCPUs (AMD EPYC).", "r²SCAN single point, 9 runs (24 atoms, 160 k-points, spin-polarised, light settings): 74 to 90 s each on 16 vCPUs (AMD EPYC), summing to 12 min.", "r²SCAN relaxation, 2 runs (12 atoms, 270 k-points, 6 steps): 12 s and 23 s (spin-polarised) on 16 vCPUs (AMD EPYC).", "r²SCAN single point, 2 runs (12 atoms): 23 s (320 k-points, light settings) and 37 s (540 k-points) on 4 vCPUs.", "r²SCAN single point, 28 runs (spin-polarised): from 9 s (12 atoms, 320 k-points, light settings) to 39 s (24 atoms, 160 k-points, light settings) on 16 vCPUs (AMD EPYC), summing to 9.3 min.", "r²SCAN single point with band energies (12 atoms, 540 k-points, bands at 244 k-points, spin-polarised): 27 s on 16 vCPUs (AMD EPYC).", "Together these used 6.0 vCPU-hours."]}}